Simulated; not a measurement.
{"formula": "BaLaCo4P4", "space_group": "P4/mmm", "property": "altermagnetism and spin splitting", "method": {"name": "r²SCAN", "program": "dft", "known_error": "Its classing of a given order agreed with a second analysis for all 137 antiferromagnets in our tests, so it is as sure as the calculated order and structure."}, "notes": ["The remaining notes are on the crystal's structure and ground state.", "r²SCAN puts the magnetic metals Cr, Fe and Co too low in energy beside many of their compounds, so one that has been made can seem unstable, most of all where that element is among its competing phases.", "r²SCAN can give a metal moments that are too large, or that the real one lacks, and can choose the wrong order."], "caution": "The crystal's structure or ground state is in some doubt; see the notes after the results.", "values": {"is_altermagnet": false, "largest_spin_moment_within_a_sphere_μB": 0.69}, "structure": {"cell": {"a": 3.805, "c": 11.701}, "sites": [["Ba", "1a", 0, 0, 0], ["La", "1d", 0.5, 0.5, 0.5], ["Co", "4i", 0, 0.5, 0.2637], ["P", "2g", 0, 0, 0.3576], ["P", "2h", 0.5, 0.5, 0.1693]], "relaxed_in": "r²SCAN", "starting_structure": "a calculated one, made by putting other elements into a structure from the Materials Project or the Crystallography Open Database and relaxing it with the learned potential PET-OMat"}, "ground_state": {"method": "r²SCAN", "program": "dft", "energy_above_hull_meV_per_atom": 6, "magnetic_order": "antiferromagnetic", "kind_of_order_is_decided_in_this_method": false}, "notes_on_the_results": {"notes": ["In the calculated order, spins are parallel out to 6.15 Å, and opposed in all of the Co–Co pairs at 6.17 Å and in none at 6.71 Å. The real crystal's pattern can be another.", "It isn't an altermagnet, since a translation takes one spin's atoms to the other's, which makes the two spins' bands the same at every k-point. None of the orders that were searched is one.", "The remaining notes are on the crystal's structure and ground state.", "The magnetic order is undecided, since the lowest states are too close to rank with confidence."]}}